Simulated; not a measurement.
{"formula": "YNiP", "space_group": "P-6m2", "property": "band gap", "method": {"name": "HSE06, without phonons or spin–orbit coupling", "program": "dft", "known_error": "In our tests HSE06 closed several narrow gaps, of up to 0.3 eV, and an optical one of 0.75 eV. A zero can also be false where the real crystal has a lower symmetry."}, "values": {"band_gap_eV": 0.0}, "structure": {"cell": {"a": 3.863, "c": 3.923}, "sites": [["Y", "1a", 0, 0, 0], ["Ni", "1d", "1/3", "2/3", 0.5], ["P", "1f", "2/3", "1/3", 0.5]], "relaxed_in": "r²SCAN", "starting_structure": "a calculated one from the Alexandria database"}, "ground_state": {"method": "r²SCAN", "program": "dft", "energy_above_hull_meV_per_atom": 0, "band_gap_eV": 0.0, "magnetic_order": "none"}, "run_times": {"this_property": ["HSE06 single point with band energies (3 atoms, 7×7×7 k-mesh, bands at 3 k-points): 9 s on 16 vCPUs (AMD EPYC)."]}}